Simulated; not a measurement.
{"film": "CoSi2", "face": "CoSi₂(110)", "precursor": "Co(CO)3(NO)", "co_reactants": ["SiCl4", "H2"], "about": "A calculated cycle of thermal atomic layer deposition (ALD), in growth on one face of the film itself, so it says nothing of nucleation on another material. Its values are calculated, and use a measurement only where they say so. The precursor and the process may never have been tried, and volatility wasn't calculated. * marks an adsorbed species, (g) a gas and (s) a solid. Formulas show which atoms are joined, and no multiple bonds.", "caveat": "In rev-vdW-DF2's tests of this slab with Cl, CO and an adatom, a finer k-mesh than the energies' moved an energy of adsorption by up to 0.03 eV (1.8%), a wider cell (where the site was the same) by 0.02 eV (1.3%), and more held layers by 0.03 eV (1.8%), where the percentages are of those energies' mean size.", "series": ["Thermal ALD on CoSi₂(110) with SiCl4 and then H2, in which the metal's precursor changes", "Thermal ALD on CoSi₂(110) from Co(CO)3(NO), in which the co-reactant changes", "Thermal ALD from Co(CO)3(NO) and SiCl4 and then H2, in which the film or its face changes"], "conditions": "Co(CO)3(NO) at 10 Pa for 2 s, then SiCl4 at 100 Pa for 10 s, then H2 at 100 Pa for 10 s, each followed by 5 s in vacuum.", "method": {"slab": "The slab was cut from the crystal at rev-vdW-DF2's lattice (a = 5.349 Å), and is 7.6 Å thick, with its lowest 60% of atoms held and Co and Si outermost. In rev-vdW-DF2 its surface energy is 16% above that of the lowest face that was tried, (111), at chemical potentials midway between those of the film's equilibria with its two neighbouring solids.", "dft": "Plane-wave PAW DFT in our DFT code. Each adsorbed fragment and each step was calculated alone on a slab about 11 to 14 Å wide. Learned potentials proposed poses and paths, and rev-vdW-DF2 gave the structures and the adsorbates' harmonic vibrations. r²SCAN+rVV10, optB88-vdW and RPBE are single points on those. optB88-vdW is close kin to rev-vdW-DF2, so their agreement shows little. RPBE has no dispersion, and can leave a molecule unbound on those structures, which acts as a false barrier to its landing, so its kinetics means little for bulky precursors.", "network": "The steps were listed by rule: the loss of each ligand, the scissions of small fragments, chosen transfers of H and of ligands, and the ways to volatile products. A step outside that list may be faster. A metal complex or silane that any of our cycles doses is taken only in the pose in which it lands, even where a step makes it on the face. Some have a form that is lower by 0.2 to about 2 eV, so such a step can be far too slow. No step here joins C* to C2*, which can matter. ", "rates": "Harmonic transition-state theory, on the adsorbates' own modes less a saddle's lowest, with those under 50 cm⁻¹ raised to that, and ideal gases with their full entropy. There's no tunnelling, and equivalent paths count once. Diffusion and a molecule's landing in its adsorbed state are assumed to have no barrier. An atom joins or leaves a solid, with no barrier, as a bare adatom. On a flat face a lone one usually lies well above the solid, so the last ligand may leave more easily at a real step or island. A metal atom can also do so with one of the face's O, as at a kink, and in a further run with one halogen. Either can give etching, which may or may not be real. Where DFT's layers of a compound film's own elements, or of Al or Zn, gather into islands, atoms also pass straight between those and the solids, which can speed etching as well as growth, though a step's values are a lone adatom's. Other atoms first have to leave theirs.", "simulation": "Our own mean-field rate equations, with 15 sites a nm² and nothing fitted to measurements, ran from the clean face for up to 100 cycles. Residues can go on building up for thousands, so even a growth that isn't marked as still changing may later fall, or stop. By-products never return, one with a metal, Si or B but no C or H leaves no faster than its vapour pressure in that functional allows (where it isn't also a reactant, and the calculated solids and 100 Pa of O2 can make it up; RPBE's is often many powers of ten above the others', and can give false etching), and the face keeps its structure. In a cycle, residues stay on top and block the face, and a solid that their chemical potentials favour is only noted. The precursor was also run by itself, on the steps that all its cycles on this face share, and once more with its metal's carbides, nitrides, oxides and phosphides free to grow and one atomic layer of the film within reach. Any carbon of its own can also become graphite, with no barrier, in a third such run, and in no other. In those three its own O, and its N except on a nitride, are crowded as its other fragments are. No other solid has a surface of its own, so the model can miss the growth of an oxide that ends a real window. The cycles ended sooner only where they repeated exactly, or were very slow to integrate. Any others are marked as still changing if their deposit varied by over 5% plus 0.005 atoms a nm² in the last 30, unless they swing. A swing's mean can depend on the time steps. The metal and each calculated compound of the film's two elements can grow, with no barrier to nucleation or to mixing, though a bare metal atom reaches a compound only through its pure solid, and one atomic layer of the earlier film can react in each cycle, or in the whole of a reactant's run by itself. Many windows rest on that depth. Si or B that nothing takes up stays adsorbed, so its dose limits itself by assumption. Bare foreign adatoms that are under 1e-20 a site name no solid, unless the face also holds islands of them, or bare carbon chains.", "crowding": "A fragment's binding weakens as in DFT's layers of it, or of one with the same two or more atoms other than H, and steeply beyond the densest, which a small cell can make too sharp for a large ligand. Any other, and NH3, is raised by the layer's spreading pressure times its van der Waals footprint, and if it's volatile by at most its binding. Any attraction in DFT's layers is left out, unless single atoms gather into islands. A gas with a calculated vapour pressure counts as volatile above 1e-4 Pa, a sharp switch that can itself start or stop the growth. Only this cycle's own layers lend their curves, so another cycle on this face may crowd the same fragment differently. A molecule that may lie on top of the layer takes almost no room, so one that evaporates slowly can pile up past a layer. A metal complex's saddle is raised as its reactants are, and any other by the mean of its two sides. There are no hydrogen bonds between unlike species, so NH3 and H2O are hindered too much. In 5678 of our rev-vdW-DF2 calculations of a fragment or a saddle in a layer of another, made after this rule was chosen, the mean rise was 0.52 eV, and 0.80 eV by this rule, whose mean error was 0.50 eV (77% of the rises' mean size). 40% of those layers were of O, CO, Cl or F, and 75% on pure metals. A full layer can jam, since a step's products need their whole size in it, which can give a false lack of growth. Growth can be very sensitive to those sizes: making one residue 7% smaller cut one cycle's a hundredfold, and giving fragments that differ only in H their own sizes, in place of one, moved some onsets by over 200 K, in several functionals alike. The model also assumes that H crowds only H, that bare metal atoms crowd only each other, that a co-reactant's own O, N, halogen, Si, B, Al or Zn species crowd only each other (but for O beside a halide or oxide precursor), and that all the rest crowd each other. In DFT's layers those groups do crowd each other. The assumption stands in for a real layer's defects and for reactions on top of it, so the groups' amounts can add up to more than a real face holds. One further run has a single group."}, "checks_against_measurements": ["This model missed our pass mark against published processes (70% of each outcome right, and temperatures within 50 K, better than guessing their median and 75% in order). So did an earlier version, whose cases guided its changes. It ran at its own doses, on flat faces, and is fitted to no case, but wasn't built blind to any. Growth counted, self-limited or not, at any temperature that the paper tried, unless one foreign solid stayed favoured. The figures are rev-vdW-DF2's. Its new cases are too few for a pass. Of 6 processes that grew the metal, it grew it in 3, but all of those are just old cases with one more dose. In 6 that grew an oxide or a nitride, it grew no metal, but nothing else either. For 7 precursors, its temperatures of decomposition were a mean 219 K from the published ones (42% of the absolute temperature; +162 K with its sign), or 120 K (23%; +40 K) if their carbon can become graphite, against 85 K for guessing their median. Many of the published ones are only upper bounds, and one is disputed. On the old cases, which are no test of the changes, it grew the metal in 19 of the 24 that did (RPBE in 4, and rev-vdW-DF2 in 2 if every adsorbate crowds every other), and wrongly in 3 of the 11 that didn't. It was off by 78 K (16%; +58 K) in 18 lowest reported temperatures of growth, against 47 K for guessing, and by 267 K (50%; +255 K) in 8 of decomposition, or 126 K (24%; +37 K) with graphite, against 86 K. Temperatures outside 50 to 650 °C count as those ends, and without graphite 9 of the 15 precursors didn't decompose below 650 °C. Most of the processes that grew the metal burn the ligands of Ru, Rh or Ir, and none confirms the model's growth from a chloride, or of a silicide or an aluminide.", "The model also missed our pass mark on published processes for Co, Cu, Ni, Pt, W and four nitrides, with no silicide or aluminide among them. They were listed beforehand, but the model was then changed after runs on closely related cycles, and a few weren't calculated. In rev-vdW-DF2 it grew the metal in 13 of 15 that did (7 if every adsorbate crowds every other, and 4 in RPBE), though two of those were only a Cu precursor's own decomposition. The count stayed at 13 until more of nitrogen's steps were added, which made it 14, but that came after these results had been seen, so the gain is no test. It grew the metal in just 2 of 12 more that had been set aside as poorer tests. It grew a conducting nitride in 2 of 10 that did, and only from 450 °C. Of 28 that gave an oxide, another nitride or nothing, it wrongly grew the conductor in 11 (4 with that crowding), and nothing in 14. With O₂ or O₃ as the only co-reactant, all 12 processes of Co, Cu, Ni and W really gave oxides, but it gave the metal in 7. It was off by a mean 122 K (23% of the absolute temperature; +89 K with its sign) in 11 lowest reported temperatures of growth, most of all on the nitrides, against 79 K for guessing their median. In 11 temperatures of decomposition, many only bounds and none on Cu or Ni, it was off by 264 K (51%; +264 K), or 135 K (26%; +84 K) with graphite, against 66 K. Those figures count as 650 °C the 2 that didn't grow below that, and the 7 that didn't decompose (1 with graphite).", "Against the tabulated enthalpies of 26 whole reactions of 12 precursors (halides, carbonyls and RuO₄), for each molecule of precursor, the mean absolute error was 1.57 eV (47% of the mean size) in rev-vdW-DF2, 1.59 (47%) in r²SCAN+rVV10, 1.94 (57%) in optB88-vdW and 1.76 (52%) in RPBE. Every one was too far uphill in every method, so the methods' spread doesn't show this error. VASP repeated three of them in all but RPBE, and was a further 0.05 to 0.36 eV uphill (2% to 13% of the error). In rev-vdW-DF2, 93 differences between them of over 0.3 eV (5.1 on average) were 15% off, and 95% had the right sign. So rev-vdW-DF2 missed our pass mark (0.5 eV and 15%). For 3 that burn two precursors' ligands, the mean absolute error was 5.53 eV (8.9% of the mean size) in rev-vdW-DF2, 4.46 (7.1%) in r²SCAN+rVV10, 5.67 (9.1%) in optB88-vdW and 4.88 (7.8%) in RPBE. So rev-vdW-DF2 missed our pass mark (the same).", "Against 15 barriers of small molecules on Ru, Rh, Ir and NiAl, derived from measurements (three are those of functionals that match molecular beams, one of them RPBE), the mean absolute error was 0.41 eV (46% of the mean size) in rev-vdW-DF2, 0.50 (55%) in r²SCAN+rVV10, 0.35 (39%) in optB88-vdW and 0.16 (18%) in RPBE. On average rev-vdW-DF2 put the 7 from the gas 0.56 eV (77%) too low, the 5 splittings on the surface 0.29 eV (31%) too low and the 3 recombinations 0.28 eV (22%) too high. In rev-vdW-DF2, 29 differences between them of over 0.2 eV (0.87 on average) were 58% off, and 86% had the right sign. So rev-vdW-DF2 missed our pass mark (0.2 eV and 25%, with differences under 50% off and 85% right in sign). RPBE met it. Trends between faces are barely tested. No measured case had a halogen, a precursor or a large ligand, or was on Mo or a silicide.", "Against 9 binding energies of H, O and small molecules on Ru, Rh and Ir, derived from measurements, the mean absolute error was 0.33 eV (29% of the mean size) in rev-vdW-DF2, 0.49 (43%) in r²SCAN+rVV10, 0.33 (29%) in optB88-vdW and 0.29 (25%) in RPBE. In rev-vdW-DF2, all of them were too strong. RPBE's error is mostly that of NH₃ and two alkanes, which it binds too weakly or not at all. In rev-vdW-DF2, 7 differences between them of over 0.2 eV (0.61 on average) were 25% off, and 100% had the right sign. So rev-vdW-DF2 missed our pass mark (0.2 eV and 25%, with differences under 50% off and 85% right in sign). Trends between faces are barely tested. No measured case had a halogen, a precursor or a large ligand, or was on Mo or a compound."], "this_network": {"fragments": 68, "steps": {"with a saddle": 97, "with no saddle on their lowest proposed path": 2, "dropped, since a fragment of theirs falls apart by itself": 2}, "layers": 22}, "how_steps_are_given": "Each functional's list is the reaction energy and the barrier (electronic, in eV), and log10 of the rate constant per second at 200, 300 and 400 °C. All are for the bare face, and count from reactants that lie apart, so crowding changes them. A rate is the constant times each reactant's coverage, and a landing's is for one site at its dose's pressure. The bonds and the prefactor are rev-vdW-DF2's, and the prefactor goes with the electronic barrier at 300 °C. The lists of fastest steps rank only scissions, chosen transfers and desorption, and not additions or most other reverse steps, which may be faster.", "cycle": {"simulation": "rev-vdW-DF2's at 400 °C", "outcome": "self-limited growth, with solid Si3N4 favoured", "its last cycle's balance for each Co atom, to two figures, without traces but with side reactions, which an endless supply of gas can make huge": "Co(CO)3(NO)(g) + 2 SiCl4(g) + 5.3 H2(g) → 0.98 CoSi2(s) + 3 CO(g) + 0.39 N2(g) + 8 HCl(g) + 0.23 NH3(g) + H2O(g)", "route": "One closed route along that cycle's net flows, for one unit of CoSi2. Others run beside it, so its net reaction needn't be the balance.", "net": {"reaction": "Co(CO)3(NO)(g) + 2 SiCl4(g) + 5 H2(g) → CoSi2(s) + 3 CO(g) + 1/2 N2(g) + 8 HCl(g) + H2O(g)", "electronic energy, and free energy at 200, 300 and 400 °C with each gas at 1 bar, in eV": {"rev-vdW-DF2": [5.01, 1.72, 1.04, 0.36], "r²SCAN+rVV10": [5.17, 1.89, 1.2, 0.53], "optB88-vdW": [5.48, 2.19, 1.51, 0.83], "RPBE": [4.48, 1.19, 0.51, -0.17]}, "agreement": "The functionals agree on the sign at 300 °C, where they differ by up to 1.00 eV, or 94% of its mean size.", "by_other_methods": {"about": "Enthalpy at 298 K, partly from measurement. The gases and the solid's free atoms are in each method, in Gaussians, with rev-vdW-DF2's vibrations. The atoms condense by their elements' measured enthalpies of sublimation (CRC Handbook, 2000), and a compound forms from its elements in rev-vdW-DF2. It has no spin–orbit coupling, whose lowering of a heavy atom would put deposition further downhill. No rate or simulation uses it. Against the tabulated enthalpies of 12 reductions of gaseous halides and oxides by H₂, the mean absolute error was 0.46 eV (20% of the mean size) in ωB97M-V, 0.55 (23%) in ωB97M(2) and 0.35 (15%) in CCSD(T). So ωB97M-V missed our pass mark (0.5 eV and 15%). On the 26 reactions by which the slabs' methods were checked, the mean absolute error was 0.72 eV (21% of the mean size) in ωB97M-V, 0.85 (25%) in ωB97M(2) and 0.32 (9.4%) in CCSD(T). On the 3 that burn ligands, the mean absolute error was 1.68 eV (2.7% of the mean size) in ωB97M-V, 1.68 (2.7%) in ωB97M(2) and 0.32 (2.1%) in CCSD(T) (on the 1 that gave a value). No scored case had Rh or Ir. The double hybrid ωB97M(2) can break down on Ni and Co complexes: it gives 4.0 eV for Ni(CO)4 → Ni + 4 CO, over twice CCSD(T)'s 1.9. No scored case had Co.", "enthalpy_at_25_°C_eV": {"ωB97M-V": 1.77, "ωB97M(2)": 5.34}}}, "doses": [{"dose": "Co(CO)3(NO)", "sum": "Co(CO)3(NO)(g) + 2 Si* → CoSi2(s) + 3 CO(g) + N* + O*", "steps": [{"step": "Co(CO)3(NO)(g) → Co(CO)3(NO)*", "rev-vdW-DF2": [-2.38, 0.0, 3.8, 3.7, 3.7], "r²SCAN+rVV10": [-2.78, 0.0, 3.8, 3.7, 3.7], "optB88-vdW": [-2.38, 0.0, 3.8, 3.7, 3.7], "RPBE": [-0.88, 0.0, 3.8, 3.7, 3.7]}, {"step": "Co(CO)3(NO)* → Co(CO)3* + NO*", "rev-vdW-DF2": [-0.41, 0.0, 12.5, 12.5, 12.5], "r²SCAN+rVV10": [-0.42, 0.04, 12.1, 12.1, 12.2], "optB88-vdW": [-0.39, 0.0, 12.7, 12.6, 12.6], "RPBE": [-0.86, 0.0, 13.0, 13.1, 13.0], "bonds_at_the_saddle": "Co–O 2.60 Å", "log10_prefactor": 12.5}, {"step": "Co(CO)3* → Co(CO)2* + CO*", "rev-vdW-DF2": [-0.3, 0.31, 9.8, 10.4, 10.8], "r²SCAN+rVV10": [-0.3, 0.44, 8.4, 9.2, 9.7], "optB88-vdW": [-0.36, 0.28, 10.1, 10.6, 10.9], "RPBE": [-0.39, 0.3, 9.9, 10.4, 10.8], "bonds_at_the_saddle": "Co–C 2.16 Å", "log10_prefactor": 13.1}, {"step": "Co(CO)2* → Co(CO)* + CO*", "note": "Its lowest proposed path had no saddle. Any further barrier is the height of a pose on that path over the lowest one.", "rev-vdW-DF2": [-1.37, 0.12, 12.2, 12.5, 12.7], "r²SCAN+rVV10": [-1.51, 0.19, 11.4, 11.8, 12.1], "optB88-vdW": [-1.23, 0.22, 11.1, 11.6, 11.9], "RPBE": [-1.32, 0.22, 11.1, 11.6, 12.0], "log10_prefactor": 13.5}, {"step": "Co(CO)* → Co* + CO*", "rev-vdW-DF2": [-0.18, 6.8, 7.8, 8.5], "r²SCAN+rVV10": [-0.1, 0.66, 5.8, 7.0, 7.8], "optB88-vdW": [-0.23, 0.59, 6.5, 7.6, 8.3], "RPBE": [-0.23, 0.62, 6.2, 7.3, 8.1], "bonds_at_the_saddle": "Co–C 2.11 Å", "log10_prefactor": 12.7}, {"step": "NO* → N* + O*", "rev-vdW-DF2": [-2.87, 0.26, 9.7, 10.0, 10.3], "r²SCAN+rVV10": [-3.23, 0.23, 10.0, 10.3, 10.6], "optB88-vdW": [-3.03, 0.07, 11.6, 11.7, 11.7], "RPBE": [-2.36, 0.64, 5.6, 6.7, 7.5], "bonds_at_the_saddle": "N–O 1.80 Å", "log10_prefactor": 12.3}, {"step": "CO* → CO(g)", "times": "3", "rev-vdW-DF2": [1.72, 1.72, -1.8, 1.2, 3.3], "r²SCAN+rVV10": [1.85, 1.85, -3.2, 0.1, 2.4], "optB88-vdW": [1.71, 1.71, -1.7, 1.3, 3.4], "RPBE": [1.39, 1.39, 1.7, 4.1, 5.8], "log10_prefactor": 16.3}, {"step": "Co* → Co(s)", "reaction_energy_eV": {"rev-vdW-DF2": 1.18, "r²SCAN+rVV10": 1.08, "optB88-vdW": 1.07, "RPBE": 1.26}}, {"step": "1/2 Co(s) + Si* → 1/2 CoSi2(s)", "times": "2", "reaction_energy_eV": {"rev-vdW-DF2": -0.68, "r²SCAN+rVV10": -0.55, "optB88-vdW": -0.61}}]}, {"dose": "SiCl4", "sum": "2 SiCl4(g) + 6 Si* + N* → 1/2 N2(g) + 8 SiCl*", "steps": [{"step": "SiCl4(g) → SiCl4*", "times": "2", "rev-vdW-DF2": [-0.42, 0.0, 4.8, 4.8, 4.7], "r²SCAN+rVV10": [-0.51, 0.0, 4.8, 4.8, 4.7], "optB88-vdW": [-0.53, 0.0, 4.8, 4.8, 4.7], "RPBE": [0.26, 0.26, -1.3, -0.6, 0.0]}, {"step": "SiCl4* → SiCl3* + Cl*", "times": "2", "rev-vdW-DF2": [-0.99, 0.47, 7.2, 8.1, 8.7], "r²SCAN+rVV10": [-1.09, 0.6, 5.8, 6.9, 7.7], "optB88-vdW": [-0.89, 0.51, 6.8, 7.8, 8.4], "RPBE": [-0.53, 0.81, 3.6, 5.0, 6.1], "bonds_at_the_saddle": "Si–Cl 2.06 Å", "log10_prefactor": 12.2}, {"step": "SiCl3* → SiCl2* + Cl*", "times": "2", "rev-vdW-DF2": [-0.01, 0.15, 10.9, 11.2, 11.4], "r²SCAN+rVV10": [-0.1, 0.13, 11.2, 11.4, 11.6], "optB88-vdW": [0.0, 0.17, 10.6, 11.0, 11.2], "RPBE": [0.01, 0.17, 10.6, 11.0, 11.2], "bonds_at_the_saddle": "Cl–Si 2.56 Å", "log10_prefactor": 12.5}, {"step": "SiCl2* → SiCl* + Cl*", "times": "2", "rev-vdW-DF2": [-0.48, 0.34, 9.2, 9.9, 10.3], "r²SCAN+rVV10": [-0.7, 0.31, 9.6, 10.1, 10.5], "optB88-vdW": [-0.32, 0.47, 7.9, 8.7, 9.3], "RPBE": [-0.48, 0.35, 9.2, 9.8, 10.2], "bonds_at_the_saddle": "Si–Cl 2.61 Å", "log10_prefactor": 12.8}, {"step": "Cl* + Si* → SiCl*", "times": "6", "rev-vdW-DF2": [-0.43, 0.52, 7.6, 8.6, 9.2], "r²SCAN+rVV10": [-0.47, 0.76, 5.0, 6.4, 7.4], "optB88-vdW": [-0.31, 0.54, 7.4, 8.4, 9.1], "RPBE": [-0.6, 0.61, 6.7, 7.8, 8.6], "bonds_at_the_saddle": "Si–Cl 2.77 Å", "log10_prefactor": 13.1}, {"step": "2 N* → N2*", "times": "1/2", "rev-vdW-DF2": [0.05, 1.89, -7.2, -3.7, -1.2], "r²SCAN+rVV10": [0.32, 2.22, -10.7, -6.6, -3.7], "optB88-vdW": [0.15, 1.97, -8.0, -4.4, -1.8], "RPBE": [-0.55, 1.75, -5.7, -2.5, -0.2], "bonds_at_the_saddle": "N–N 1.85 Å", "log10_prefactor": 12.9}, {"step": "N2* → N2(g)", "times": "1/2", "rev-vdW-DF2": [0.66, 0.66, 9.0, 10.1, 10.8], "r²SCAN+rVV10": [0.71, 0.71, 8.5, 9.7, 10.5], "optB88-vdW": [0.68, 0.68, 8.8, 9.9, 10.6], "RPBE": [0.3, 0.3, 12.8, 13.1, 13.1], "log10_prefactor": 15.9}]}, {"dose": "H2", "sum": "5 H2(g) + 8 SiCl* + O* → 8 HCl(g) + H2O(g) + 8 Si*", "steps": [{"step": "H2(g) → H2*", "times": "5", "rev-vdW-DF2": [-0.39, 0.0, 5.8, 5.7, 5.7], "r²SCAN+rVV10": [-0.52, 0.0, 5.8, 5.7, 5.7], "optB88-vdW": [-0.36, 0.0, 5.8, 5.7, 5.7], "RPBE": [-0.22, 0.0, 5.7, 5.5, 5.3]}, {"step": "SiCl* → Cl* + Si*", "times": "8", "rev-vdW-DF2": [0.43, 0.95, 2.8, 4.5, 5.8], "r²SCAN+rVV10": [0.47, 1.23, -0.3, 2.0, 3.6], "optB88-vdW": [0.31, 0.86, 3.8, 5.4, 6.5], "RPBE": [0.6, 1.21, 0.0, 2.2, 3.8], "bonds_at_the_saddle": "Si–Cl 2.77 Å", "log10_prefactor": 12.9}, {"step": "H2* → 2 H*", "times": "5", "rev-vdW-DF2": [-0.13, 0.21, 12.0, 12.3, 12.5], "r²SCAN+rVV10": [-0.29, 0.2, 12.2, 12.5, 12.7], "optB88-vdW": [-0.09, 0.25, 11.7, 12.0, 12.3], "RPBE": [-0.07, 0.24, 11.8, 12.1, 12.3], "bonds_at_the_saddle": "H–H 1.38 Å", "log10_prefactor": 14.2}, {"step": "H* + O* → OH*", "times": "10", "rev-vdW-DF2": [0.55, 1.37, -0.8, 1.7, 3.4], "r²SCAN+rVV10": [0.66, 1.56, -2.8, 0.1, 2.0], "optB88-vdW": [0.6, 1.45, -1.6, 1.0, 2.9], "RPBE": [0.51, 1.36, -0.7, 1.8, 3.5], "bonds_at_the_saddle": "O–H 1.30 Å", "log10_prefactor": 13.8}, {"step": "Cl* + OH* → HCl* + O*", "times": "8", "rev-vdW-DF2": [0.54, 0.54, 9.1, 10.0, 10.7], "r²SCAN+rVV10": [0.65, 0.65, 7.8, 9.0, 9.9], "optB88-vdW": [0.46, 0.46, 9.9, 10.6, 10.9], "RPBE": [0.41, 0.41, 10.1, 10.5, 10.7], "bonds_at_the_saddle": "Cl–H 1.44 Å, H–O 1.43 Å", "log10_prefactor": 14.8}, {"step": "HCl* → HCl(g)", "times": "8", "rev-vdW-DF2": [0.28, 0.28, 11.7, 12.0, 12.2], "r²SCAN+rVV10": [0.34, 0.34, 10.9, 11.4, 11.7], "optB88-vdW": [0.31, 0.31, 11.3, 11.7, 12.0], "RPBE": [-0.08, 0.0, 13.0, 13.1, 13.1], "log10_prefactor": 14.4}, {"step": "2 OH* → H2O* + O*", "rev-vdW-DF2": [0.22, 0.34, 9.6, 10.0, 10.3], "r²SCAN+rVV10": [0.24, 0.41, 8.8, 9.4, 9.8], "optB88-vdW": [0.17, 0.33, 9.6, 10.1, 10.4], "RPBE": [0.04, 0.39, 9.0, 9.5, 9.9], "bonds_at_the_saddle": "O–H 1.19 Å, H–O 1.29 Å", "log10_prefactor": 13.0}, {"step": "H2O* → H2O(g)", "rev-vdW-DF2": [0.5, 0.5, 10.1, 10.9, 11.3], "r²SCAN+rVV10": [0.63, 0.63, 8.8, 9.7, 10.4], "optB88-vdW": [0.53, 0.53, 9.8, 10.6, 11.1], "RPBE": [0.19, 0.19, 13.0, 13.1, 13.1], "log10_prefactor": 15.3}]}]}, "competing_reactions": {"fastest_steps_of_each_reactant_and_ligand": {"Co(CO)3(NO)*": [{"step": "Co(CO)3(NO)* → Co(CO)3* + NO*", "values": "as above"}, {"step": "Co(CO)3(NO)* → Co(CO)2(NO)* + CO*", "rev-vdW-DF2": [-0.66, 7.1, 8.2, 8.9], "r²SCAN+rVV10": [-0.7, 0.54, 7.4, 8.4, 9.1], "optB88-vdW": [-0.73, 0.55, 7.3, 8.3, 9.0], "RPBE": [-0.7, 0.67, 6.0, 7.3, 8.2], "bonds_at_the_saddle": "Co–C 2.63 Å", "log10_prefactor": 13.1}, {"step": "Co(CO)3(NO)* → Co(CO)3(NO)(g)", "rev-vdW-DF2": [2.38, 2.38, -6.1, -1.7, 1.3], "r²SCAN+rVV10": [2.78, 2.78, -10.4, -5.3, -1.7], "optB88-vdW": [2.38, 2.38, -6.0, -1.7, 1.3], "RPBE": [0.88, 0.88, 9.9, 11.5, 12.5], "log10_prefactor": 19.2}], "SiCl4*": [{"step": "SiCl4* → SiCl4(g)", "rev-vdW-DF2": [0.42, 0.42, 11.8, 12.4, 12.7], "r²SCAN+rVV10": [0.51, 0.51, 10.9, 11.6, 12.1], "optB88-vdW": [0.53, 0.53, 10.6, 11.4, 11.9], "RPBE": [-0.26, 0.0, 13.0, 13.1, 13.1], "log10_prefactor": 16.1}, {"step": "SiCl4* → SiCl3* + Cl*", "values": "as above"}], "H2*": [{"step": "H2* → 2 H*", "values": "as above"}, {"step": "H2* → H2(g)", "rev-vdW-DF2": [0.39, 0.39, 11.3, 11.8, 12.2], "r²SCAN+rVV10": [0.52, 0.52, 9.9, 10.7, 11.2], "optB88-vdW": [0.36, 0.36, 11.6, 12.1, 12.4], "RPBE": [0.22, 0.22, 13.0, 13.1, 13.1], "log10_prefactor": 15.3}], "CO*": [{"step": "CO* → CO(g)", "values": "as above"}, {"step": "CO* → C* + O*", "rev-vdW-DF2": [-0.12, 2.06, -9.5, -5.8, -3.2], "r²SCAN+rVV10": [-0.36, 2.14, -10.3, -6.5, -3.8], "optB88-vdW": [-0.15, 2.07, -9.5, -5.8, -3.2], "RPBE": [0.16, 2.39, -13.0, -8.6, -5.6], "bonds_at_the_saddle": "C–O 1.78 Å", "log10_prefactor": 12.4}], "NO*": [{"step": "NO* → N* + O*", "values": "as above"}, {"step": "NO* → NO(g)", "rev-vdW-DF2": [2.17, 2.17, -6.2, -2.4, 0.3], "r²SCAN+rVV10": [2.12, 2.12, -5.7, -2.0, 0.6], "optB88-vdW": [2.15, 2.15, -6.0, -2.2, 0.4], "RPBE": [1.78, 1.78, -2.1, 1.0, 3.2], "log10_prefactor": 16.7}]}, "the_precursor_alone": {"about": "One dose and purge of the precursor on the clean face at 400 °C, in rev-vdW-DF2's simulation.", "gases_given_off_less_taken_up_per_nm2": {"CO(g)": 22, "Co(CO)3(NO)(g)": -7.4, "N2(g)": 0.1}, "left_on_each_nm2": {"O*": 7.4, "N*": 7.2, "Co*": 4.5, "Si*": 2.0}, "one_of_its_routes": "Co(CO)3(NO)(g) → Co* + 3 CO(g) + N* + O*", "steps": [{"step": "Co(CO)3(NO)(g) → Co(CO)3(NO)*", "values": "as above"}, {"step": "Co(CO)3(NO)* → Co(CO)3* + NO*", "values": "as above"}, {"step": "Co(CO)3* → Co(CO)2* + CO*", "values": "as above"}, {"step": "Co(CO)2* → Co(CO)* + CO*", "values": "as above"}, {"step": "Co(CO)* → Co* + CO*", "values": "as above"}, {"step": "NO* → N* + O*", "values": "as above"}, {"step": "CO* → CO(g)", "times": "3", "values": "as above"}]}, "by_thermodynamics": {"about": "Each reactant's most favourable overall reaction by itself or with the film, whatever its rate, among the calculated solids and this network's gases, by rev-vdW-DF2's free energy at 300 °C.", "Co(CO)3(NO)": {"reaction": "27/4 CoSi2(s) + Co(CO)3(NO)(g) → 1/4 Si3N4(s) + 31/4 CoSi(s) + 2 SiO2(s) + 3 SiC(s)", "electronic energy, and free energy at 200, 300 and 400 °C with each gas at 1 bar, in eV": {"rev-vdW-DF2": [-16.1, -14.15, -13.77, -13.37], "r²SCAN+rVV10": [-17.57, -15.63, -15.24, -14.85], "optB88-vdW": [-16.54, -14.6, -14.22, -13.82], "RPBE": [-12.98, -11.04, -10.65, -10.26]}, "agreement": "The functionals agree on the sign at 300 °C, where they differ by up to 4.59 eV, or 34% of its mean size."}, "SiCl4": "none", "H2": "none"}, "decomposition_in_the_gas": {"method": "Single points in Gaussian bases in our DFT code, on PBE0-D3(BJ) structures, for the single steps that a search with the learned potential OrbMol-v2 found likeliest. Saddles have transition-state theory's rates, and bonds that break without one a ceiling, from rejoining at every collision. The rates are for 10 Pa of the vapour in 100 Pa of N2, and are forward ones alone, so less is lost where the products rejoin. Surfaces, chains and routes of several steps aren't counted, and can be far faster. Against 5 measured rates of silanes' and aluminium alkyls' eliminations at high pressure, the rates were off by a mean factor of 18.1 in ωB97M-V, 19.8 in PBE0-D3(BJ) and 86.0 in r²SCAN-D4. As free-energy barriers, in ωB97M-V, 8 differences between them of over 0.2 eV (0.68 on average) were 29% off, and 100% had the right sign. So ωB97M-V missed our pass mark (tenfold, with differences under 50% off and 85% right in sign). No transition metal's rate was checked, nor the slowing at low pressure. These rates aren't in the simulation.", "Co(CO)3(NO)": {"fastest_at_400_°C": "Co(CO)3(NO) → Co(CO)2(NO) + CO", "doubts": ["Some of these results are doubtful; see the notes after them."], "log10 of a ceiling on the calculated channels' forward rate per second at 200, 300 and 400 °C": {"ωB97M-V": [3.1, 4.5, 5.4], "PBE0-D3(BJ)": [1.3, 3.2, 4.4], "r²SCAN-D4": [-2.5, 0.6, 2.5], "ωB97M(2)": [-10.8, -5.6, -2.1]}, "notes_on_the_results": {"doubts": ["The energy of Co(CO)3(NO) → Co(CO)2(NO) + CO by ωB97M(2) lies 78 kJ/mol outside the other functionals' 125 to 198 (all electronic). Either side may be wrong.", "CCSD(T)'s energy of Co(CO)3(NO) → Co(CO)2(NO) + CO isn't given, as its restricted orbitals can't hold opposed spins."]}}, "SiCl4": {"fastest_at_400_°C": "SiCl4 → SiCl3 + Cl", "log10 of a ceiling on the calculated channels' forward rate per second at 200, 300 and 400 °C": {"ωB97M-V": [-33.7, -25.2, -19.3], "PBE0-D3(BJ)": [-31.8, -23.6, -18.0], "r²SCAN-D4": [-31.6, -23.5, -17.9], "ωB97M(2)": [-33.3, -24.9, -19.1], "CCSD(T)": [-32.7, -24.4, -18.6]}}, "H2": {"fastest_at_400_°C": "H2 → 2 H", "log10 of a ceiling on the calculated channels' forward rate per second at 200, 300 and 400 °C": {"ωB97M-V": [-39.8, -31.6, -25.8], "PBE0-D3(BJ)": [-38.0, -30.1, -24.5], "r²SCAN-D4": [-39.4, -31.3, -25.6], "ωB97M(2)": [-39.8, -31.6, -25.8], "CCSD(T)": [-40.2, -31.9, -26.1]}}}}, "simulated_growth": {"about": "Simulated every 25 °C. Growth is the metal's atoms a nm² in the last cycle, and counts from 0.15. It's unlimited, as in chemical vapour deposition, if it's over 30 or if a dose of the precursor by itself still deposits over a quarter as much after 200 to 1,900 s of it, on the shared steps, which lack any traps or routes that this cycle's add. That deposit may then still be changing, by tenfold or more. What one reactant deposits otherwise is named at about that share, and etching is a net loss of the metal. Such rates assume an endless supply of gas. Self-limited growth needn't be saturated, since the cycle may clear the residues that stop a reactant by itself. A window is where growth is self-limited, the metal's share of the deposit is within 9 at.% of the film's, the precursor doesn't go on depositing with its residues, and no foreign solid is named. One is named only if it's favoured at the end of every dose (in unlimited growth, of the precursor's), among the elements and the incomplete set of compounds, nearly all binary, that were calculated. The face also has to hold over one atom a nm² of each of its foreign elements, even if only in whole ligands, so a solid may be favoured within a window too. Of several, the one that gains most for each of its atoms is named, though another may be more stable. All four functionals put every checked deposition from a halide, a carbonyl or RuO4 too far uphill, by about half of its enthalpy's mean size, so a lack of growth, or etching, may be false even where they agree.", "doubt": "The precursor's carbon has no sink in the model's main runs, so any that stays shuts the face, and limits the growth by assumption. A lack of deposition by the precursor alone, or a window's upper end, is therefore no sign that it's stable. In the other limit, if its carbon can also become graphite with no barrier, which may be too easy, the precursor alone still stops up to 650 °C in rev-vdW-DF2. Other residues, or fragments that don't reach bare C, can still shut the face, so that is no sign of stability either. Near or below the simulated amounts of N* and O*, DFT's layers rebuild the face or react, so their saturation is unsure, and a real face may go on reacting.", "rev-vdW-DF2": {"outcomes": {"50 to 350 °C": "no growth of CoSi2, with solid Si3N4 favoured", "375 to 400 °C": "self-limited growth, with solid Si3N4 favoured", "425 °C": "self-limited growth, off the film's composition, with solid Si3N4 favoured", "450 °C": "self-limited growth, off the film's composition, with solid Si3N4 favoured; a dose converts or removes nearly all of the main solid within reach, so the amounts may depend on that assumed depth", "475 to 600 °C": "self-limited growth, off the film's composition, with solid SiO2 favoured; a dose converts or removes nearly all of the main solid within reach, so the amounts may depend on that assumed depth", "625 to 650 °C": "self-limited growth, off the film's composition, with solid SiO2 favoured"}, "°C": [100, 150, 200, 250, 300, 350, 400], "Co in a cycle": [0, 0.0058, 0, 0.011, 0.022, 0.083, 0.28], "Si in a cycle": [0, 0.007, 0.029, 0.023, 0.044, 0.17], "Co from the precursor alone, with no sink for its carbon": [0, 0, 0, 0, 0, 0.0084, 0.02], "Co from the precursor alone, if its residues can form solids, and its carbon graphite, with no barrier": [0, 0, 0, 0, 0, 0.0084, 0.02], "still_changing_in_the_last_cycle": "150 and 225 to 275 °C", "earlier_cycles_that_did_grow_where_the_last_doesn't,_if_ten_or_more": {"350 °C": 14}, "C left in broken ligands by its first dose": [0, 0, 0, 0, 0, 0, 0], "at_350_°C_where_the_cycles_give_no_growth": {"left_on_each_nm2": {"Si*": 14, "O*": 11, "N*": 5.0, "Co*": 2.6}}}, "r²SCAN+rVV10": {"outcomes": {"50 to 350 °C": "no growth of CoSi2, with solid Si3N4 favoured", "375 to 450 °C": "no growth of CoSi2, with solid SiO2 favoured", "475 to 525 °C": "self-limited growth, with solid SiO2 favoured", "550 to 575 °C": "self-limited growth, off the film's composition, with solid SiO2 favoured", "600 to 625 °C": "self-limited growth, off the film's composition, with solid SiO2 favoured; a dose converts or removes nearly all of the main solid within reach, so the amounts may depend on that assumed depth", "650 °C": "self-limited growth, off the film's composition, with solid SiO2 favoured"}, "°C": [100, 150, 200, 250, 300, 350, 400], "Co in a cycle": [0, 0, 0.014, 0.034, 0.043, 0.043, 0.03], "Si in a cycle": [0, 0, 0.019, 0.093, 0.087, 0.085, 0.06], "Co from the precursor alone, with no sink for its carbon": [0, 0, 0, 0, 0, 0, 0], "Co from the precursor alone, if its residues can form solids, and its carbon graphite, with no barrier": [0, 0, 0, 0, 0, 0, 0], "still_changing_in_the_last_cycle": "200 and 250 to 400 °C", "earlier_cycles_that_did_grow_where_the_last_doesn't,_if_ten_or_more": {"375 °C": 21, "400 °C": 34}, "C left in broken ligands by its first dose": [0, 0, 0, 0, 0, 0, 0], "at_400_°C_where_the_cycles_give_no_growth": {"left_on_each_nm2": {"O*": 17, "Si*": 15, "Co*": 3.0, "N*": 0.095}, "most_limiting_step": "2 OH* → H2O* + O*, in the dose and purge of H2. Its barrier on the bare face is 0.41 eV. Made ten times faster both ways, it raises the growth a few cycles later from 0.028 to 0.21, the most of 16 tried that pile up no residue. Over the last 20 of 200 more cycles the mean growth is 0.24 with that haste, and 0.025 without."}}, "optB88-vdW": {"outcomes": {"50 to 350 °C": "no growth of CoSi2, with solid Si3N4 favoured", "375 °C": "no growth of CoSi2, with solid Si3N4 favoured; a dose converts or removes nearly all of the main solid within reach, so the amounts may depend on that assumed depth", "400 °C": "no growth of CoSi2, with solid Si3N4 favoured", "425 °C": "no growth of CoSi2, with solid Si3N4 favoured; a dose converts or removes nearly all of the main solid within reach, so the amounts may depend on that assumed depth", "450 to 475 °C": "no growth of CoSi2, with solid SiO2 favoured; a dose converts or removes nearly all of the main solid within reach, so the amounts may depend on that assumed depth", "500 to 525 °C": "self-limited growth, off the film's composition, with solid SiO2 favoured; a dose converts or removes nearly all of the main solid within reach, so the amounts may depend on that assumed depth", "550 to 650 °C": "self-limited growth, off the film's composition, with solid SiO2 favoured"}, "°C": [100, 150, 200, 250, 300, 350, 400], "Co in a cycle": [0, 0.0085, 0.02, 0, 0, 0.015, 0.028], "Si in a cycle": [0, 0.011, 0.046, 0, 0, 0.015, 0.016], "Co from the precursor alone, with no sink for its carbon": [0, 0, 0, 0, 0, 0, 0.027], "Co from the precursor alone, if its residues can form solids, and its carbon graphite, with no barrier": [0, 0, 0, 0, 0, 0, 0.027], "still_changing_in_the_last_cycle": "200 to 225 and 375 to 425 °C", "earlier_cycles_that_did_grow_where_the_last_doesn't,_if_ten_or_more": {"400 °C": 12}, "C left in broken ligands by its first dose": [0, 0, 0, 0, 0, 0, 0], "at_400_°C_where_the_cycles_give_no_growth": {"left_on_each_nm2": {"O*": 15, "Co*": 5.0, "N*": 2.2, "CoCl*": 0.39}, "most_limiting_step": "The face is still slowly filling with O, of which the doses remove less than they bring."}}, "RPBE": {"outcomes": {"50 to 350 °C": "no growth of CoSi2, with solid Si3N4 favoured", "375 to 450 °C": "no growth of CoSi2, with solid SiO2 favoured", "475 to 650 °C": "self-limited growth, off the film's composition, with solid SiO2 favoured"}, "°C": [100, 150, 200, 250, 300, 350, 400], "Co in a cycle": [0, 0, 0, 0.018, 0.083, 0.11, 0.12], "Si in a cycle": [0, 0, 0, 0.018, 0, 0, 0], "Co from the precursor alone, with no sink for its carbon": [0, 0, 0, 0, 0, 0.048, 0.03], "Co from the precursor alone, if its residues can form solids, and its carbon graphite, with no barrier": [0, 0, 0, 0, 0, 0.048, 0.03], "still_changing_in_the_last_cycle": "275 °C", "earlier_cycles_that_did_grow_where_the_last_doesn't,_if_ten_or_more": {"350 °C": 25, "375 °C": 32, "400 °C": 36}, "C left in broken ligands by its first dose": [0, 0, 0, 0, 0, 0, 0], "at_400_°C_where_the_cycles_give_no_growth": {"left_on_each_nm2": {"O*": 9.6, "Co*": 5.0, "N*": 0.46}, "most_limiting_step": "NO* → NO(g), in the dose and purge of Co(CO)3(NO). Its barrier on the bare face is 1.78 eV. Made ten times faster both ways, it raises the growth a few cycles later from 0.12 to 0.22, the most of 8 tried that pile up no residue. Over the last 20 of 200 more cycles the mean growth is 0.22 with that haste, and 0.12 without."}}, "rev-vdW-DF2, if every adsorbate crowds every other": {"50 to 375 °C": "no growth of CoSi2, with solid Si3N4 favoured", "400 to 450 °C": "self-limited growth, off the film's composition, with solid Si3N4 favoured", "475 to 600 °C": "self-limited growth, off the film's composition, with solid SiO2 favoured", "625 °C": "self-limited growth, off the film's composition", "650 °C": "self-limited growth, off the film's composition, with solid SiO2 favoured"}, "rev-vdW-DF2, if a metal atom can join or leave the film with one halogen, as at a kink": {"50 to 350 °C": "no growth of CoSi2, with solid Si3N4 favoured", "375 to 400 °C": "self-limited growth, with solid Si3N4 favoured", "425 °C": "self-limited growth, off the film's composition, with solid Si3N4 favoured", "450 °C": "self-limited growth, off the film's composition, with solid Si3N4 favoured; a dose converts or removes nearly all of the main solid within reach, so the amounts may depend on that assumed depth", "475 to 600 °C": "self-limited growth, off the film's composition, with solid SiO2 favoured; a dose converts or removes nearly all of the main solid within reach, so the amounts may depend on that assumed depth", "625 to 650 °C": "self-limited growth, off the film's composition, with solid SiO2 favoured"}}, "one_simulated_cycle": {"about": "Cycle 100 of rev-vdW-DF2's simulation at 400 °C, on each nm². Only the largest amounts are given.", "doses": [{"dose": "Co(CO)3(NO)", "gases_given_off_less_taken_up": {"CO(g)": 0.84, "Co(CO)3(NO)(g)": -0.28, "N2(g)": 0.022}, "left_after_its_purge": {"O*": 13, "Si*": 12, "Co*": 3.2, "N*": 3.1}, "change_in_solids": {"CoSi2(s)": 0.063, "CoSi(s)": 0.049}}, {"dose": "SiCl4", "gases_given_off_less_taken_up": {"N2(g)": 0.046, "SiCl2(g)": 0.0075}, "left_after_its_purge": {"O*": 13, "Si*": 9.8, "N*": 3.0, "Co*": 2.8, "SiCl*": 2.2}, "change_in_solids": {"CoSi2(s)": 0.51, "CoSi(s)": -0.081}}, {"dose": "H2", "gases_given_off_less_taken_up": {"HCl(g)": 2.2, "H2(g)": -1.5, "H2O(g)": 0.28, "NH3(g)": 0.064, "N2(g)": 0.04}, "left_after_its_purge": {"O*": 13, "Si*": 13, "Co*": 3.1, "N*": 2.9}, "change_in_solids": {"CoSi2(s)": -0.29, "CoSi(s)": 0.037}}]}, "simulated_window_up_to_400_°C": {"rev-vdW-DF2": "none", "r²SCAN+rVV10": "none", "optB88-vdW": "none", "RPBE": "none", "agreement": "No functional has one.", "rev-vdW-DF2, if every adsorbate crowds every other": "none", "rev-vdW-DF2, if a metal atom can join or leave the film with one halogen, as at a kink": "none", "self-limited growth, without the window's other conditions": {"rev-vdW-DF2": "375 to 400 °C", "r²SCAN+rVV10": "none", "optB88-vdW": "none", "RPBE": "none"}}}